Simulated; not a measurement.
{"step": "Al(Me-amd)Cl2* → Al(Me-amd)Cl* + Cl*", "abbreviations": {"Me-amd": "N,N'-dimethylacetamidinate, C4H9N2"}, "face": "θ-CuAl₂(101)", "about": "Part of a network of reactions for the thermal atomic layer deposition of CuAl2 on itself. The slab was cut from the crystal at rev-vdW-DF2's lattice (a = 6.044, c = 4.870 Å), and is 6.3 Å thick, with its lowest 42% of atoms held and Al and Cu outermost. In rev-vdW-DF2 its surface energy is 20% above that of the lowest face that was tried, (001), at chemical potentials midway between those of the film's equilibria with its two neighbouring solids. In rev-vdW-DF2's tests of this slab with Cl, CO and an adatom, a finer k-mesh than the energies' moved an energy of adsorption by up to 0.03 eV (2.5%), a wider cell (where the site was the same) by 0.01 eV (1.1%), and more held layers by 0.11 eV (10.4%), where the percentages are of those energies' mean size. By rev-vdW-DF2's static energies this ending would take up more Al even at the film's Al-poor limit, so a lone fragment here binds to a face that would probably be partly covered. The film is taken to be this form of the crystal, though it may grow in another, or be amorphous.", "method": "Plane-wave PAW DFT in our DFT code. rev-vdW-DF2 made the structures and vibrations, from starts that learned potentials proposed, and r²SCAN+rVV10, optB88-vdW and RPBE are single points on those structures. optB88-vdW is close kin to rev-vdW-DF2, so their agreement shows little, and RPBE has no dispersion, so it binds large fragments too weakly. A star marks what is adsorbed. Each fragment is alone in its cell on a clean face, where a film that grows is crowded and rough. Energies are electronic, with no zero-point energy unless they say so. The slab is Al48Cu24, with its lowest 30 atoms held, in a cell of 1.41 nm² by 25 Å, with a dipole correction. Its k-mesh is 2×2 shifted for structures and 3×3 shifted for energies, which are extrapolated from a Gaussian smearing of 0.2 eV. Each energy had a search for lower electronic states. rev-vdW-DF2's also tested for a magnet, and the other methods have spin only where it found one. Wavenumbers are with the slab held still, so by the reduced mass the stretch of a bond to one of its atoms is too low, by up to about half where that atom is much the lighter. Reactants and products are each at their lowest found, and apart, from runs that aren't among those timed here. Free molecules and solids were relaxed in rev-vdW-DF2 too, in cells and meshes of their own, and each method has one cutoff for them and the slab. Atoms count as bonded within 1.22 times the sum of their covalent radii plus 0.1 Å, and hollows of different stacking aren't told apart.", "search": "The learned potential PET-MAD began 18 scans and 40 guesses with the bonds half made, and refined the lowest, which it also tried at 24 other places. Another learned potential climbed from 32 copies of the lowest tops. DFT tried 4 of the lowest paths, and a lower one may exist. Moves between sites and conformers are taken to be faster than the step. One calculator jumped between all these structures, which is the likely cause of any warning on its trajectory's energy.", "known_errors": ["Against 15 barriers of small molecules on Ru, Rh, Ir and NiAl, derived from measurements (three are those of functionals that match molecular beams, one of them RPBE), the mean absolute error was 0.41 eV (46% of the mean size) in rev-vdW-DF2, 0.50 (55%) in r²SCAN+rVV10, 0.35 (39%) in optB88-vdW and 0.16 (18%) in RPBE. On average rev-vdW-DF2 put the 7 from the gas 0.56 eV (77%) too low, the 5 splittings on the surface 0.29 eV (31%) too low and the 3 recombinations 0.28 eV (22%) too high. In rev-vdW-DF2, 29 differences between them of over 0.2 eV (0.87 on average) were 58% off, and 86% had the right sign. So rev-vdW-DF2 missed our pass mark (0.2 eV and 25%, with differences under 50% off and 85% right in sign). RPBE met it. Trends between faces are barely tested. No measured case had a halogen, a precursor or a large ligand, or was on Mo or a silicide.", "In all 26 whole reactions that were checked against tabulated enthalpies (of metal halides, carbonyls and RuO₄), all four methods put the way from the gaseous precursor to the film too far uphill, by a mean 1.6 to 1.9 eV a molecule (47% to 57% of the mean size). Their spread doesn't show this error, and how it's shared among the steps is unknown.", "A random 162 steps were searched again on PET-MAD alone, about three times as hard and from another seed. In rev-vdW-DF2 its top was over 0.1 eV lower (about 14% of a typical barrier) in 24, and that much higher in 11. Only 10 of the lower ones were converged saddles that lead to the products, and those were at most 0.5 eV lower.", "As a test of the program alone, VASP made r²SCAN+rVV10 single points on the same structures for 1099 steps of smaller fragments without spin. Its barriers differed from our DFT code's by a mean 0.004 eV (0.6% of their mean size), and by at most 0.03."], "outcome": "In DFT a rough band between a minimum of the reactants and one of the products showed no saddle above both, so the top is the highest minimum on it.", "top_above_the_reactants_eV": {"rev-vdW-DF2": 0.08, "r²SCAN+rVV10": 0.07, "optB88-vdW": 0.09, "RPBE": 0.06, "range": "0.03 eV, of values near zero (0.02 eV without RPBE)"}, "top_above_the_free_molecule_eV": {"rev-vdW-DF2": -1.45, "r²SCAN+rVV10": -1.73, "optB88-vdW": -1.52, "RPBE": -0.02, "range": "1.71 eV, 145% of their mean size (0.28 eV without RPBE)", "signs": "too near zero to tell"}, "reaction_energy_eV": {"rev-vdW-DF2": 0.08, "r²SCAN+rVV10": -0.04, "optB88-vdW": 0.12, "RPBE": 0.0, "range": "0.16 eV, of values near zero (0.16 eV without RPBE)", "signs": "differ"}, "rates": {"about": "By transition-state theory, at kT/h over the highest in free energy of the top and the two sides, with no tunnelling, diffusion or count of equivalent paths. Where two fragments meet, a constant is per site, and is to be multiplied by both coverages. The adsorbate's atoms vibrate harmonically on a rigid slab, with imaginary modes and those under 50 cm⁻¹ raised to that, which understates the entropy of what is loosely bound.", "°C": [200, 300, 400], "forward": {"rev-vdW-DF2_zero_point_change_to_the_top_eV": -0.02, "rev-vdW-DF2_prefactor_over_the_top_at_300_°C_per_s": "3.7e+13", "log10_rate_constant_per_s": {"rev-vdW-DF2": [12.9, 13.1, 13.1], "r²SCAN+rVV10": [12.9, 13.1, 13.1], "optB88-vdW": [12.6, 12.9, 13.1], "RPBE": [13.0, 13.1, 13.1], "range": [0.4, 0.2, 0.0], "range_without_RPBE": [0.3, 0.2, 0.0]}}, "backward": {"rev-vdW-DF2_zero_point_change_to_the_top_eV": 0.0, "rev-vdW-DF2_prefactor_over_the_top_at_300_°C_per_s": "8.2e+12", "log10_rate_constant_per_s": {"rev-vdW-DF2": [12.8, 12.9, 12.9], "r²SCAN+rVV10": [11.7, 11.9, 12.0], "optB88-vdW": [13.0, 13.1, 13.1], "RPBE": [12.1, 12.2, 12.3], "range": [1.3, 1.2, 1.1], "range_without_RPBE": [1.3, 1.2, 1.1]}}, "from_the_gas": {"about": "Of an ideal gas that is trapped at every collision, and then either leaves or takes this step, on 15 sites a nm².", "collisions_per_site_and_s_at_10_Pa": [6000.0, 5400.0, 5000.0], "log10_chance_per_collision": {"rev-vdW-DF2": [0.0, 0.0, 0.0], "r²SCAN+rVV10": [0.0, 0.0, 0.0], "optB88-vdW": [0.0, 0.0, 0.0], "RPBE": [-6.1, -6.0, -5.8], "range": [6.1, 6.0, 5.8], "range_without_RPBE": [0.0, 0.0, 0.0]}}}, "in_rev-vdW-DF2": {"apart": {"Al(Me-amd)Cl2*": "Al to 2 Al and 1 Cu; N to 1 Al; Cl to 1 Al", "Al(Me-amd)Cl*": "Al to 1 Al and 1 Cu; N to 1 Al", "Cl*": "Cl to 1 Al and 1 Cu"}, "along_the_path": {"before": {"eV_against_the_top_on_the_structures_mesh": 0.0, "parting_Al1–Cl18_Å": 2.75, "bonded": "Al to 1 Al and 1 Cu; N to 1 Al; Cl to 1 Al"}, "top": {"eV_against_the_top_on_the_structures_mesh": 0.0, "parting_Al1–Cl18_Å": 2.75, "bonded": "Al to 1 Al and 1 Cu; N to 1 Al; Cl to 1 Al"}, "after": {"eV_against_the_top_on_the_structures_mesh": 0.0, "parting_Al1–Cl18_Å": 3.47, "bonded": "Al to 1 Al and 1 Cu; N to 1 Al; Cl to 1 Al"}}, "at_the_top": {"bonds_to_the_slab_Å": {"Al1–Cu(s)": [2.37], "Al1–Al(s)": [3.04], "N12–Al(s)": [2.06], "Cl18–Al(s)": [2.24]}, "own_bonds_Å": {"Al1–N6": 1.95, "C2–N6": 1.46, "Al1–C7": 2.46, "N6–C7": 1.31, "C7–C8": 1.49, "Al1–N12": 2.12, "C7–N12": 1.39, "N12–C13": 1.48, "Al1–Cl17": 2.15, "Al1–Cl18": 2.75}, "bader_charge_e": -0.41, "bader_charges_e": {"Al1": 2.18, "C2": 0.33, "N6": -1.35, "C7": 0.96, "C8": 0.0, "N12": -1.45, "C13": 0.3, "Cl17": -0.82, "Cl18": -0.84}, "work_function_eV": {"clean": 4.6, "with_it": 4.01}, "d_band_centre_of_the_bonded_atoms_when_clean_eV": -3.3, "largest_move_of_a_slab_atom_Å": 0.18, "wavenumbers_cm-1": "30 38 45 66 70 81 87 101 108 118 122 156 179 192 233 252 257 291 296 346 419 496 527 573 625 794 937 989 1024 1089 1099 1116 1139 1158 1292 1341 1391 1404 1408 1424 1430 1435 1436 1447 1558 2891 2922 2929 2987 2992 2993 3009 3041 3061", "structure_Å": "Al1 0.00 0.00 1.93; C2 2.34 1.76 3.23; H3 2.70 2.71 2.80; H4 3.01 0.95 2.93; H5 2.35 1.84 4.33; N6 1.00 1.45 2.77; C7 0.03 2.33 2.73; C8 0.13 3.73 3.23; H9 0.83 4.28 2.57; H10 0.54 3.77 4.25; H11 -0.83 4.24 3.20; N12 -1.10 1.80 2.12; C13 -2.39 2.03 2.82; H14 -3.15 1.38 2.37; H15 -2.29 1.75 3.88; H16 -2.73 3.07 2.73; Cl17 -1.11 -1.26 3.26; Cl18 2.21 -1.63 2.10; Cu(s) 0.07 -0.04 -0.44; Al(s) -1.31 2.02 0.08; Al(s) 1.81 -1.70 -0.10"}}, "notes": ["No barrier was sought between the gas and its adsorbed state."], "run_times": ["a search for a fragment's poses with the learned potential PET-MAD (90 atoms): 746 s on 16 vCPUs (Intel Xeon).", "a search for a step's saddles with the learned potential PET-MAD (90 atoms): 1,477 s on 16 vCPUs (AMD EPYC).", "rev-vdW-DF2 search for a saddle and its ends in our DFT code, with the learned potential PET-MAD choosing the steps, 2 runs (90 atoms): 111 to 1,191 s each on 16 vCPUs (AMD EPYC, Intel Xeon).", "rev-vdW-DF2 relaxation of a slab in our DFT code (72 atoms): 53 s on 16 vCPUs (Intel Xeon).", "rev-vdW-DF2 single point on a slab in our DFT code, with a search for lower electronic states, 3 runs (72 to 90 atoms): 18 to 550 s each on 16 vCPUs (AMD EPYC, Intel Xeon).", "r²SCAN+rVV10 single point on a slab in our DFT code, with a search for lower electronic states, 2 runs (72 to 90 atoms): 125 to 322 s each on 16 vCPUs (AMD EPYC, Intel Xeon).", "optB88-vdW single point on a slab in our DFT code, with a search for lower electronic states, 2 runs (72 to 90 atoms): 32 to 68 s each on 16 vCPUs (Intel Xeon).", "RPBE single point on a slab in our DFT code, with a search for lower electronic states, 2 runs (72 to 90 atoms): 27 to 80 s each on 16 vCPUs (AMD EPYC).", "searches for saddles and their ends with a learned potential, and not DFT (90 atoms): 21 s on one shared H100.", "rev-vdW-DF2 force constants of an adsorbate by finite differences in our DFT code, 3 runs (90 atoms): 510 to 672 s each on 16 vCPUs (AMD EPYC, Intel Xeon)."]}